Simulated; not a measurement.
{"formula": "YZnPO", "space_group": "R-3m", "property": "self-trapping of a carrier as a small polaron", "of": {"carrier": "hole"}, "method": {"name": "r²SCAN supercell at one k-point, searched from several distortions in PBEsol, with the carrier's self-interaction avoided by taking its energy from an orbital of the distorted, neutral cell and its forces from a run with a twentieth of it", "program": "VASP 6.6.1, with our DFT code for the permittivities", "known_error": "In 34 cases in oxides and halides, of which only three were free holes, it agreed with measurement on whether a carrier traps itself."}, "notes": ["The remaining notes are on the crystal's structure and ground state.", "The gap in r²SCAN is typically 20 to 30% too narrow, by our tests."], "caution": "The crystal's structure or ground state is in some doubt; see the notes after the results.", "values": {"trapping_energy_eV": 0.0}, "structure": {"cell": {"a": 3.875, "c": 30.299}, "sites": [["Y", "6c", 0, 0, 0.1203], ["Zn", "6c", 0, 0, 0.3037], ["P", "6c", 0, 0, 0.3877], ["O", "6c", 0, 0, 0.1945]], "relaxed_in": "r²SCAN", "starting_structure": "a calculated one from the Materials Project"}, "ground_state": {"method": "r²SCAN", "program": "our DFT code", "energy_above_hull_meV_per_atom": 0, "magnetic_order": "none"}, "notes_on_the_results": {"notes": ["The supercell has 56 atoms, and its images lie 10.3 Å apart. In that cell, at one mean-value k-point, away from Γ, VASP relaxed four starting distortions with PBEsol, in which none bound the hole, and then the likeliest of them with r²SCAN. In r²SCAN, at that k-point, the undistorted cell's highest filled orbital is 62% on P, 24% on Zn and 10% on Y, counting only what lies within spheres about the atoms.", "No self-trapped hole was found. From the likeliest starting structure it spread too far to count as localised in both functionals, even when the forces that it exerts on the atoms were artificially increased. So the trapping energy is given as 0. A large polaron, wider than the cell, isn't ruled out.", "A starting distortion around a single atom was calculated for P, Zn and O, and for no other element. The valence-band top is mixed with Zn's 3d levels, which r²SCAN puts too high. That favours a free hole, so a hole that would trap itself may have been missed.", "The remaining notes are on the crystal's structure and ground state.", "Learned potentials relaxed some other structures of this formula and put them higher, and DFT didn't calculate them, so one may still be lower."]}, "run_times": {"this_property": ["Our DFT code, r²SCAN single point (8 atoms, 100 k-points): 6 s on 4 vCPUs (AMD EPYC).", "Our DFT code, r²SCAN DFPT Γ-point phonons, permittivity and Born charges with their ground state (8 atoms, 121 k-points, further k-points of its own for the field's response): 25 s on 16 vCPUs (AMD EPYC)."]}}